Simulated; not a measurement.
{"formula": "Pd3Au4Zn4", "space_group": "Immm", "property": "Bader charges", "method": {"name": "r²SCAN, with Bader's analysis of the density", "program": "our DFT code", "known_error": "In our tests on over 100 crystals, our DFT code's and VASP's mean charges of an element differed by 0.01 e in the median, and by about 0.3 e at most, in perchlorates, where our DFT code's match a calculation with all the electrons."}, "notes": ["Sites are numbered by element in the order of the structure's list, and are given only where an element's atoms differ by 0.05 e or more.", "A Bader charge is not an oxidation state: in a salt it's usually smaller, and in an alloy it also counts how the atoms share the space.", "Our own script averages the atoms' charges, and gives any maximum of the density on a bond between two like atoms of a non-metal or metalloid to those atoms.", "Electrons between the atoms, as in an electride, count as an atom's unless the density has a maximum there.", "The values leave out spin–orbit coupling."], "structure": {"cell": {"a": 2.898, "b": 3.302, "c": 35.144}, "sites": [["Pd", "2a", 0, 0, 0], ["Pd", "4i", 0, 0, 0.362], ["Au", "4i", 0, 0, 0.0856], ["Au", "4i", 0, 0, 0.2781], ["Zn", "4i", 0, 0, 0.1766], ["Zn", "4i", 0, 0, 0.458]], "relaxed_in": "r²SCAN", "starting_structure": "a calculated one from the Alexandria database"}, "values": {"mean_charges_e": {"Pd": -0.31, "Au": -0.35, "Zn": 0.58}, "charges_of_unlike_sites_e": {"Pd1": -0.45, "Pd2": -0.23, "Au1": -0.39, "Au2": -0.31}, "mean_basin_volumes_Å3": {"Pd": 16.3, "Au": 18.8, "Zn": 10.9}}, "ground_state": {"method": "r²SCAN", "program": "our DFT code", "energy_above_hull_meV_per_atom": 26, "magnetic_order": "none"}, "notes_on_the_results": {"notes": ["The remaining notes are on the crystal's structure and ground state.", "The crystal's relaxation began in space group C2/m with 11 atoms in the primitive cell, and ended within 0.03 Å of the higher symmetry of space group Immm."]}, "run_times": {"this_property": ["Our DFT code, r²SCAN single point with Bader charges (11 atoms, 520 k-points): 23 s on 16 vCPUs (AMD EPYC)."]}}